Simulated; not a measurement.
{"formula": "Rb2CaPbF6", "space_group": "Fm-3m", "property": "effective masses", "method": {"name": "r²SCAN without spin–orbit coupling or phonons, as the bare bands' conductivity masses, averaged over each edge's carriers at 300 K", "program": "The DFT code and BoltzTraP2 26.3.1", "known_error": "Without spin–orbit coupling, masses in compounds of Tl, Pb, Bi, Po or At can be far off, and in our tests on two lead chalcogenides were about four times the measured ones or more."}, "notes": ["The distance to the next band is the least at one k-point, among the states within 0.1 eV of the edge.", "Spin–orbit coupling on its heavy atoms can change the masses markedly.", "Coordinates of k are in the reciprocal axes of the conventional cell.", "The remaining notes are on the crystal's structure and ground state.", "Without spin–orbit coupling, the gap in r²SCAN of a halide of Tl or Pb is typically about 10% too narrow.", "With spin–orbit coupling a gap in r²SCAN is usually too narrow, so it needn't be nearer the real one than the gap without."], "structure": {"cell": {"a": 9.245}, "sites": [["Rb", "8c", 0.25, 0.25, 0.25], ["Ca", "4a", 0, 0, 0], ["Pb", "4b", 0.5, 0.5, 0.5], ["F", "24e", 0.2401, 0, 0]], "relaxed_in": "r²SCAN", "starting_structure": "a calculated one from the Alexandria database"}, "values": {"electron_mass_mₑ": 2.2, "electron_density_of_states_mass_mₑ": 7.9, "effective_density_of_conduction_states_at_300_K_per_cm3": 5.6e+20, "conduction_bottom_at": "near k = (0.45, 0.01, 0.01)", "distance_to_the_next_conduction_band_eV": 0.56, "hole_mass_mₑ": 1.7, "hole_density_of_states_mass_mₑ": 4.0, "effective_density_of_valence_states_at_300_K_per_cm3": 2e+20, "valence_top_at": "L", "distance_to_the_next_valence_band_eV": 2.11}, "ground_state": {"method": "r²SCAN", "program": "dft", "energy_above_hull_meV_per_atom": 37, "magnetic_order": "none"}, "run_times": {"this_property": ["r²SCAN single point with band energies, 2 runs (10 atoms, 4×4×4 k-mesh): 10 s (bands at 20 k-points) and 12 s (bands at 1 k-point) on 4 vCPUs (Intel Xeon).", "r²SCAN single point with band energies, 4 runs (10 atoms, 4×4×4 k-mesh): from 7 s (bands at 188 k-points) to 18 s (bands at 120 k-points) on 16 vCPUs (Intel Xeon), summing to 44 s.", "BoltzTraP2, band interpolation and Boltzmann transport (10 atoms, 2 bands, 292 irreducible k-points): 5 s on 4 vCPUs (AMD EPYC).", "Together these used 14 vCPU-minutes."]}}